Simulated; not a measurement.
{"formula": "K2SiO3", "space_group": "Cmce", "property": "spin–orbit splittings at the band edges", "method": {"name": "r²SCAN with spin–orbit coupling", "program": "dft", "known_error": "In our tests on 11 semiconductors with no atom heavier than tellurium, r²SCAN's split-off energies were typically 5% under the measured ones (in Carrier and Wei, arXiv:cond-mat/0403409), while its gaps are usually too narrow, and its spin splittings have had only one test against measurement (Sakano et al., arXiv:1205.3005)."}, "notes": ["The bands, and so the gap, were made self-consistent with spin–orbit coupling, with no atom moved.", "The crystal has an inversion, which with time reversal keeps every level twofold, so no band's spins are split.", "The remaining notes are on the crystal's structure and ground state.", "The gap in r²SCAN is typically 20 to 30% too narrow, by our tests."], "values": {"r²SCAN_gap_without_the_coupling_eV": 5.03, "r²SCAN_gap_with_the_coupling_eV": 5.03, "valence_top_at": "Γ", "conduction_bottom_at": "Γ", "valence_spin_splitting_meV": 0, "valence_spin_splitting_coefficient_α_eV_Å": 0, "conduction_spin_splitting_meV": 0, "conduction_spin_splitting_coefficient_α_eV_Å": 0}, "structure": {"cell": {"a": 5.34, "b": 11.352, "c": 12.41}, "sites": [["K", "8f", 0, 0.0553, 0.1351], ["K", "8f", 0, 0.1311, 0.5709], ["Si", "8f", 0, 0.2404, 0.3277], ["O", "8e", 0.25, 0.2719, 0.25], ["O", "8f", 0, 0.1023, 0.3549], ["O", "8f", 0, 0.1705, 0.9276]], "relaxed_in": "r²SCAN", "starting_structure": "a guess, made by putting other elements into another crystal's structure, and relaxing or resizing it with learned potentials"}, "ground_state": {"method": "r²SCAN", "program": "dft", "energy_above_hull_meV_per_atom": 0, "magnetic_order": "none"}, "notes_on_the_results": {"notes": ["Without the coupling, neither edge is a threefold level that lies clear of the other bands, so no split-off energy is given."]}, "run_times": {"this_property": ["r²SCAN+SOC single point with band energies (24 atoms, 24 k-points, with a search for the band edges over many further k-points): 26 s on 16 vCPUs (Intel Xeon)."]}}